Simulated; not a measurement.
{"formula": "Zr3Co2Ga3", "space_group": "Cmcm", "property": "relaxed structure and formation energy", "method": {"name": "r²SCAN", "program": "dft", "known_error": "On magnetic metals in our tests, it missed measured formation enthalpies by 0.08 eV per atom and volumes by 2% on average. Its competing phases and elements may have used any of our builds. Put on one zero, their energies agreed within 0.13 meV per atom in nine of ten, but about one magnetic run in fifty ended in another state."}, "notes": ["A learned potential took the relaxation's first steps, and DFT finished it. No distortion of lower symmetry was looked for, except any that an order of spins or orbitals brings, so the crystal may be unstable against one.", "The hull is built from a list of measured and predicted phases of these elements, in the same method. Most of those were relaxed by a learned potential and then loosely by DFT, which in a few left the potential's cell as it was.", "In our tests the cohesive energies of 22 transition metals missed by 0.4 eV per atom on average, and a compound carries its elements' errors in proportion.", "The states at the Fermi level are averaged over about 0.1 eV.", "A label such as Zr1 counts that element's sites, in the structure's order.", "The formation energy is relative to ω-Zr (lower in r²SCAN than its usual form), ferromagnetic fcc Co (lower in r²SCAN than its usual form) and α-Ga.", "Our list of phases has no other structure of this formula, so none was compared.", "r²SCAN puts the magnetic metals Cr, Fe and Co too low in energy beside many of their compounds, so one that has been made can seem unstable, most of all where that element is among its competing phases. In our tests, the formation energies of CoSb, Co₂P, Zr₂Co, HfCo₂, FeGe, FeSi and Cr₃Si lay about 0.1 to 0.2 eV per atom above measured ones, but those of Pt's alloys with Cr or Fe (CrPt₃, FePt, FePt₃ and Fe₃Pt) lay about as far below.", "r²SCAN can give a metal moments that are too large, or that the real one lacks, and can choose the wrong order."], "caution": "Some of these results are doubtful; see the notes after them.", "structure": {"cell": {"a": 3.995, "b": 9.874, "c": 13.559}, "sites": [["Zr", "4c", 0, 0.1507, 0.25], ["Zr", "8f", 0, 0.4261, 0.1121], ["Co", "8f", 0, 0.2961, 0.6104], ["Ga", "4c", 0, 0.8596, 0.25], ["Ga", "8f", 0, 0.1292, 0.0347]], "relaxed_in": "r²SCAN", "before_relaxation": {"source": "a calculated one from the Alexandria database", "space_group": "Cmcm", "cell": {"a": 4.079, "b": 9.856, "c": 13.421}, "sites": [["Zr", "4c", 0, 0.1546, 0.25], ["Zr", "8f", 0, 0.4298, 0.1126], ["Co", "8f", 0, 0.2987, 0.6105], ["Ga", "4c", 0, 0.8611, 0.25], ["Ga", "8f", 0, 0.1323, 0.0337]]}}, "values": {"formation_energy_eV_per_atom": -0.507, "energy_above_hull_meV_per_atom": 72, "cohesive_energy_eV_per_atom": 4.89, "band_gap_eV": 0.0, "states_at_fermi_level_per_eV_per_atom": 0.57, "unenhanced_sommerfeld_coefficient_mJ_per_K2_per_mol_of_atoms": 1.35, "density_g_per_cm3": 7.46, "volume_Å3_per_atom": 16.71, "magnetic_order": "antiferromagnetic", "kind_of_order_is_decided_in_this_method": true, "net_moment_μB_per_formula_unit": 0.0, "dimensions_of_bonding": 3, "is_polar": false, "nearest_neighbours_Å": {"Co–Ga": 2.36, "Zr–Co": 2.74}, "neighbours": {"Zr1": "4 Co at 2.80 Å, 5 Ga (3 at 2.87 and 2 at 2.93 Å) and 6 Zr (2 at 3.30 and 4 at 3.52 Å)", "Zr2": "4 Co (1 at 2.74, 2 at 2.97 and 1 at 3.28 Å), 7 Ga at 2.81 to 3.11 Å and 5 Zr at 3.30 to 3.74 Å", "Co": "4 Ga (2 at 2.36, 1 at 2.44 and 1 at 2.57 Å) and 6 Zr at 2.74 to 3.28 Å", "Ga1": "2 Co at 2.44 Å (102° apart) and 7 Zr (4 at 2.81 and 3 at 2.87 Å)", "Ga2": "3 Co (2 at 2.36 and 1 at 2.57 Å), 1 Ga at 2.72 Å and 6 Zr at 2.87 to 3.11 Å"}, "shortest_distances_of_other_pairs_Å": {"Co–Co": 3.71}, "lowest_mixture_of_other_formulas": [{"formula": "ZrGa", "space_group": "I4_1/amd", "share_of_atoms": 0.5, "formation_energy_eV_per_atom": -0.724, "structure_is_from": "the Materials Project"}, {"formula": "Co2ZrGa", "space_group": "Fm-3m", "share_of_atoms": 0.5, "formation_energy_eV_per_atom": -0.434, "structure_is_from": "the Materials Project"}], "energy_above_that_mixture_meV_per_atom": 72}, "notes_on_the_results": {"notes": ["In its magnetic order, a distortion strains the crystal by up to 0.2% and shifts atoms by up to 0.02 Å, which is averaged out in the structure that is given."]}, "run_times": {"relaxation_and_ground_state": ["The learned potential PET-OMat, first guess at the structure, which DFT may not use (16 atoms): 8 s on 4 vCPUs (AMD EPYC).", "r²SCAN single point, 4 runs (16 atoms): from 33 s (160 k-points, light settings) to 57 s (40 k-points, spin-polarised) on 4 vCPUs (Intel Xeon), summing to 2.9 min.", "r²SCAN single point, 24 runs: from 11 s (16 atoms, 160 k-points, spin-polarised, light settings) to 2.3 min (32 atoms, 160 k-points, spin-polarised) on 16 vCPUs, summing to 18 min.", "r²SCAN relaxation, 4 runs: from 15 s (16 atoms, 160 k-points, 7 steps) to 4.0 min (32 atoms, 80 k-points, spin-polarised, 7 steps) on 16 vCPUs, summing to 6.8 min.", "r²SCAN single point with band energies (32 atoms, 160 k-points, bands at 178 k-points, spin-polarised): 2.5 min on 16 vCPUs (AMD EPYC).", "Together these used 7.6 vCPU-hours."]}}